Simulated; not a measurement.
{"formula": "HfNiSn", "space_group": "F-43m", "property": "large polarons", "method": {"name": "r²SCAN, by Fröhlich's model and Feynman's solution of it, from the band masses, the Born charges and the vibrations at Γ", "program": "dft", "known_error": "In our tests on six simple semiconductors and halides, the electrons' coupling lay within 20% of the value that follows from measurements in five (listed by Devreese, arXiv:cond-mat/0004497) and was half of it in CuCl (whose measured phonon we took from memory), and holes, edges of d or f bands and compounds of Pb, Bi or Po weren't tested."}, "notes": ["Spin–orbit coupling is left out. Where an edge is made of the levels of Hf or Sn, other than s levels, it can change that carrier's mass severalfold, and the other values change with the mass.", "Masses are in electron masses, at the polar phonons' energy from each band edge, and α is the Fröhlich coupling. The model leaves out short-range forces, which can trap a carrier whatever its α.", "The remaining notes are on the crystal's structure and ground state.", "In an intermetallic compound, boride, carbide or silicide of a transition metal, the gap in r²SCAN can be too wide as well as too narrow."], "caution": "Some of these results are doubtful; see the notes after them.", "values": {"electron_frohlich_coupling": 0.198, "electron_polaron_binding_meV": 6.1, "electron_polaron_mass_m_e": 0.58, "hole_frohlich_coupling": 0.241, "hole_polaron_binding_meV": 7.5, "hole_polaron_mass_m_e": 0.74, "mean_longitudinal_polar_phonon_meV": 31}, "structure": {"cell": {"a": 6.077}, "sites": [["Hf", "4a", 0, 0, 0], ["Ni", "4c", 0.25, 0.25, 0.25], ["Sn", "4b", 0.5, 0.5, 0.5]], "relaxed_in": "r²SCAN", "starting_structure": "a calculated one from the Materials Project"}, "ground_state": {"method": "r²SCAN", "program": "dft", "energy_above_hull_meV_per_atom": 0, "magnetic_order": "none"}, "notes_on_the_results": {"notes": ["ε∞ is 18.42 and ε₀ is 23.5, and 1/ε∞ − 1/ε₀, as a mean over directions, is 0.0117. The longitudinal polar modes that screen most lie at about 32 meV.", "Electrons, at X: the conductivity mass is 0.55, and α uses ⟨√m⟩² = 0.65. Summed over the polar modes, α is 0.20, and with a mean phonon of 31 meV the length √(ħ/2mω) is 13.8 Å. The polaron is bound by 6.1 meV, and its mass is 0.58. With the band's anisotropy, the coupling adds to the polaron's mass, to first order, as α = 0.24 would in a round band. By direction and band, the masses run from about 0.39 to 2.9 or more, so one mass stands for them only roughly.", "Holes, at Γ: the conductivity mass is 0.72, and α uses ⟨√m⟩² = 0.96, over 3 bands. Summed over the polar modes, α is 0.24, and with a mean phonon of 31 meV the length √(ħ/2mω) is 11.3 Å. The polaron is bound by 7.5 meV, and its mass is 0.74. By direction and band, the masses run from about 0.21 to 6.1 or more, so one mass stands for them only roughly.", "Each band within 0.12 eV of an edge is calculated out to 0.4 Å⁻¹ from it, and interpolated smoothly between the calculated directions. The conductivity mass is from the carriers' mean squared speed in those bands, by Boltzmann's weights. Their kT is set to two fifths of the phonons' energy, so that a parabolic band's current would be carried at that energy.", "For the coupling and the range of masses, a band is taken as a parabola in each direction, which understates α and the polaron's mass where it flattens further out. Where it doesn't reach the phonons' energy, the parabola is fitted where it comes nearest to that, and is rough. In the coupling, a split-off band counts by its Boltzmann factor at 300 K, or is left out if it's over 0.04 eV away and flat in some direction. A polaron's mass is the conductivity mass times the factor that Feynman's whole solution gives for the ellipsoid that best fits its band.", "With so narrow a calculated gap, ε∞ and a light band's mass can be far off, and the polarons' values with them.", "The remaining notes are on the crystal's structure and ground state.", "Learned potentials relaxed some other structures of this formula and put them higher, and DFT didn't calculate them, so one may still be lower."]}, "run_times": {"this_property": ["r²SCAN DFPT Γ-point phonons, permittivity and Born charges with their ground state (3 atoms, 7×7×7 k-mesh, further k-points of its own for the field's response): 38 s on 4 vCPUs (Intel Xeon Platinum 8259CL).", "r²SCAN single point with band energies, 2 runs (3 atoms, 7×7×7 k-mesh): 4 s (bands at 49 k-points) and 5 s (bands at 56 k-points) on 4 vCPUs (AMD EPYC).", "r²SCAN single point with band energies (3 atoms, 7×7×7 k-mesh, bands at 169 k-points): 16 s on 4 vCPUs (Intel Xeon).", "Together these used 4.2 vCPU-minutes."]}}